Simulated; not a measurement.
{"formula": "Y2Ti2O7", "space_group": "Fd-3m", "property": "the optical frequencies, with the atoms that move in each", "method": {"name": "lattice dynamics at Γ, starting from the crystal as relaxed in B3LYP", "program": "our DFT code", "run_in": "B3LYP", "as_run": ["Our DFT code calculated the vibrations at Γ by perturbation theory in B3LYP, for the relaxed crystal. The force constants come from a coarser k-mesh than usual, and are corrected by the change that r²SCAN shows between the two."], "in_general": "The harmonic frequencies at the zone centre of the primitive cell are calculated in the ground state's own method and magnetic order, for a metal or an insulator. They leave out the longitudinal shift, anharmonicity and the rest of the zone, so they can't show that a crystal is stable. Against 15 or more crystals' measurements, r²SCAN's and HSE06's highest frequency was typically 2 or 3% off, more if soft. Our DFT code gives the force constants, or VASP the forces on displaced atoms, from which our own scripts take them. The scripts impose the crystal's symmetry and the acoustic sum rule, and find the modes.", "caveats": ["An imaginary frequency means that in B3LYP the crystal would distort along that vibration."]}, "notes": ["Our DFT code calculated the vibrations at Γ by perturbation theory in B3LYP, for the relaxed crystal. The force constants come from a coarser k-mesh than usual, and are corrected by the change that r²SCAN shows between the two."], "caution": "Some of these results are doubtful; see the notes after them.", "structure": {"origin_choice": 2, "cell": {"a": 10.149}, "sites": [["Y", "16c", 0, 0, 0], ["Ti", "16d", 0.5, 0.5, 0.5], ["O", "8a", 0.125, 0.125, 0.125], ["O", "48f", 0.4212, 0.125, 0.125]], "relaxed_in": "B3LYP", "starting_structure": "a measured one from the Crystallography Open Database"}, "values": {"lowest_optical_vibration_at_Γ_in_cm⁻¹": -40, "highest_vibration_at_Γ_without_the_longitudinal_shift_in_cm⁻¹": 781}, "notes_on_the_results": {"notes": ["Optical vibrations at Γ in cm⁻¹, each with the element that has the largest share of its kinetic energy: 40i (×3, 80% Ti), 30 (×3, 78% Ti), 35 (×3, 80% Y), 81 (×2, 92% Y), 110 (×3, 58% Y), 184 (×3, 49% O), 187 (×2, 77% O), 255 (×3, 78% O), 258 (×3, 100% O), 289 (47% O), 289 (×3, 100% O), 298 (×3, 100% O), 316 (×2, 100% O), 356 (×3, 58% Ti), 393 (54% Y), 437 (52% Ti), 437 (×3, 86% O), 442 (×3, 100% O), 481 (×2, 73% Ti), 513 (100% O), 527 (×3, 100% O), 543 (×3, 67% O), 569 (×3, 100% O), 570 (×3, 100% O), 781 (×3, 100% O). In a polar crystal these are the transverse frequencies.", "An imaginary frequency means that in B3LYP the crystal would distort along that vibration. Moving the atoms along the vibration at 40i cm⁻¹ would lower the space group to I-42d, R32 or Ima2, or further, depending on how its components are combined.", "With an imaginary vibration, no element's frequency in step with its copies is given, nor the root mean square of all."]}, "run_times": {"this_calculation": ["Our DFT code, B3LYP DFPT Γ-point phonons with their ground state (22 atoms, 16 k-points): 8.7 min on 16 vCPUs (AMD EPYC).", "Our DFT code, r²SCAN DFPT Γ-point phonons with their ground state, 2 runs (22 atoms): 48 s (16 k-points) and 3.1 min (4×4×4 k-mesh) on 16 vCPUs (AMD EPYC).", "Together these used 3.4 vCPU-hours."]}}